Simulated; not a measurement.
{"formula": "Sc2NiPd", "space_group": "P4/mmm", "property": "optical response and colour of a metal", "method": {"name": "r²SCAN", "program": "dft", "known_error": "In our tests on 21 metals, its reflectance near 633 nm missed the measured one by 4 percentage points in the median, but by 19 to 28 in copper, TiN and AuAl₂, and in an earlier test by 38 in VN."}, "notes": ["The spectrum is that of independent particles, without local fields or spin–orbit coupling. The free electrons' damping isn't calculated, but taken as 0.1 eV. The transitions between bands are smeared by 0.1 eV, and their lifetimes, which would smooth peaks and dips, are left out.", "A reflectance is a flat surface's at normal incidence, and the colour is that of its mirror reflection in daylight. They and ε are means over polarisations. The film is free-standing and has that mean ε, and the sunlight is AM1.5G. The sphere is far smaller than the wavelength, and a value for a range is a mean over photon energy. The dip is the lowest clear local minimum from 390 to 750 nm, and its place is only rough.", "The lowest plasmon is taken as the first energy at which ε₁ rises through zero with an ε₂ under 2, or under 5 if that zero is sharp. The strongest peak of energy loss can lie far higher. Over 8 eV ε₁ often grazes zero, so the plasmon can be many eV wide, and another zero could have counted. Its energy hasn't been tested against measurement."], "caution": "The crystal's structure or ground state is in some doubt; see the notes after the results.", "values": {"unscreened_plasma_energy_of_free_electrons_eV": 6.26, "polarisation_of_plasmon_and_onset": "none, as they are those of the mean ε", "lowest_plasmon_eV": 12.01, "interband_onset_eV": null, "reflectance_percent": {"450 nm": 31, "550 nm": 38, "633 nm": 46, "650 nm": 48}, "permittivity_at_633_nm": {"ε1": -2.5, "ε2": 7.6}, "dip_in_reflectance": {"wavelength_nm": 460, "reflectance_percent": 31}, "interband_ε2": {"0.5 eV": 28, "0.75 eV": 21, "1 eV": 15, "1.25 eV": 8.6, "1.5 eV": 5.8, "2 eV": 7.1, "3 eV": 7.9, "5 eV": 12}, "plasmonic_quality_−ε1/ε2_at_633_nm": 0.32, "colour_CIELAB": {"L*": 69, "a*": 4, "b*": 10, "C*": 11}, "sunlight_absorbed_by_an_opaque_piece_percent": 39, "daylight_through_a_10_nm_film_percent": 49, "width_of_hyperbolic_range_eV": 0.0, "absorption_of_a_small_sphere_in_water_um2_per_um3": {"400 to 700 nm": 25, "700 to 1350 nm": 8.4}, "mean_interband_ε2_from_800_to_2500_nm": 15}, "structure": {"cell": {"a": 3.208, "c": 6.499}, "sites": [["Sc", "2g", 0, 0, 0.2374], ["Ni", "1c", 0.5, 0.5, 0], ["Pd", "1d", 0.5, 0.5, 0.5]], "relaxed_in": "r²SCAN", "starting_structure": "a calculated one from the Alexandria database"}, "ground_state": {"method": "r²SCAN", "program": "dft", "energy_above_hull_meV_per_atom": 1, "magnetic_order": "none"}, "notes_on_the_results": {"notes": ["The free electrons' plasma energy is 6.26 eV (6.2 across c and 6.3 along c). The mean ε₁ first rises through zero at 2.30 eV, but with an ε₂ of 7.4 that is too damped to count as a plasmon. The lowest zero that is sharp, or has little loss, is the plasmon at 12.01 eV.", "Up to 8 eV, the mean ε₂ of the transitions between bands has a local peak of 12 at 3.8 eV. It is already over 1 at 0.3 eV, the lowest energy that is looked at, so no onset is given. A clear window, in which it stays under 1 just above the plasmon, is looked for only where the plasmon lies under 5 eV.", "At 633 nm, depending on the polarisation, it reflects 45% across c and 49% along c, a contrast of 4 points.", "Between 0.5 and 5 eV, a small sphere of it in water absorbs with its most prominent peak at 2.24 eV, where its cross-section for each volume is 28 μm² per μm³ and ε is −0.74 + 6.7i for the polarisation that absorbs most. By 5 eV that cross-section has risen further, to 43. The sphere's plasmon needs ε₁ near −3.5 and a small ε₂.", "From 4.61 eV to 5.10 eV, ε₁ is negative for one polarisation and positive for another, and that is the widest of several such stretches. But to count as hyperbolic it has to be larger in size than ε₂ in both, and no such range is 0.05 eV wide. Within that stretch it comes nearest at 4.97 eV, where ε is −1.6 + 12i across c and 1.6 + 12i along c.", "The remaining notes are on the crystal's structure and ground state.", "Learned potentials relaxed some other structures of this formula and put them higher, and DFT didn't calculate them, so one may still be lower."]}, "run_times": {"this_property": ["r²SCAN single point with independent-particle optics (4 atoms, 968 k-points, 484-point k-mesh for the optics, 73 bands, k·p interpolation between the k-points): 33 s on 4 vCPUs (AMD EPYC)."]}}